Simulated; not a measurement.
{"material": "Hf0.5Zr0.5O2 with Mg on 3.12% of the cation sites and compensating vacancies on 1.56% of the O sites, as a (111) film at -3% biaxial strain", "series": ["Hf0.5Zr0.5O2 with 1 X on cation sites and 1 anion vacancy, in a cell of 32 formula units, as a (111) film at -3% strain: the element X changes", "Hf0.5Zr0.5O2 with 1 Mg on cation sites and 1 anion vacancy, in a cell of 32 formula units, as a (111) film: the strain changes", "Fluorite oxides with 1 Mg on cation sites and 1 anion vacancy, in a cell of 32 formula units, as a (111) film at -3% strain: the host changes"], "method": "Plane-wave PAW DFT in our DFT code, with static nuclei, in a neutral periodic cell of 32 formula units, Zr16Hf15MgO63. Structures were searched with the learned potential PET-MAD, which also proposed the steps, and relaxed on r²SCAN+rVV10's forces at the k-point (¼, ¼, ¼). Values in r²SCAN, PBEsol and LDA are each relaxed again in that functional, on its own lattice, and HSE06's are single points on the r²SCAN+rVV10 structures. Energies, gaps and charges are taken on four k-points that include Γ, after a search for lower electronic states, which also tries spin in the main method, and in the others if the gap is narrow. A gap is between the last filled and the first empty level there, a defect's included. The smooth cutoff is centred at 570 eV, or 510 eV in HSE06. The film is a bulk cell with no surfaces, whose plane is held at this strain from the same composition's stress-free polar phase (positive is tensile). It can stretch and shear out of that plane. The polar phase's long axis is a, its polar and spacer layers alternate along b, and its polar axis is c. Space groups are those of the pure oxides. Each phase was tested for a plateau by relaxing its atoms further, towards 0.001 eV/Å, and then its cell if they moved, and any fall of over 0.5 meV per formula unit was kept. The cations are in one fixed quasi-random arrangement. Coordinations are Hoppe's effective ones, with their weighted bond lengths. PET-MAD tried each compensating vacancy or guest anion on each site in turn, separately in each stress-free phase. The search for the tetragonal phase leans against forms in which Hf and Zr lose their eighth bond, and of two searches for a sevenfold phase, one that keeps it whole is preferred to one that half collapses. Each rival phase is clamped to the same plane, in the lowest of the orientations that fit it best. The polar phase has the film's named orientation, and is listed again in its own lowest one, which is the fair match for its rivals. Lattices are in the first one's axes. The orientations that are tried follow the pure phase's shape and symmetry, so with dopants or vacancies an untried one can lie lower. The other methods keep the main one's orientations, which needn't be their lowest, as the functionals differ in how far they favour a denser one. A phase that wasn't found may last in an orientation that fits less well. Two cells' levels are lined up by the mean electrostatic potential at their O atoms. There is no vibrational, surface or interface energy.", "known_errors": ["The checks against measurements give mean differences, for r²SCAN+rVV10 unless another method is named. Our marks were set beforehand. A value's is in brackets, and changes between compositions or stresses have to be within 50% of their size, with 80% going the right way.", "The polar phase's lattice constants, against measured ones of HfO2 with Ce, Y or Zr and of ZrO2: 0.6% off on 16 values (mark 1%). This met our marks.", "The HSE06 gap, against a film of Hf0.5Zr0.5O2: 6% too high on 1 value (mark 10%). This met our marks.", "The tetragonal phase's energy over the monoclinic's at 0 K, against the heats of that change in hot HfO2 and ZrO2: 28% too high on 2 values (mark 30%); the change is 98% off. This missed our marks.", "Whether the dopants with which one lab found a high remanent polarisation (Y, La, Sr, Ba, Nd, Sm and Er) favour polar over monoclinic HfO2, at 6.25%, more than those with a low one (Al, Ga, In, Mg, Co and Ni): 42 of 42 pairs go the right way. This met our marks. The order within either group wasn't tested.", "Which way HfO2's phases move with more Y, Sr, Ba, Mg or Ce, against experiment: 5 of 6 go the right way. This met our marks. The wrong one is Mg's.", "Other dopants weren't checked, nor the effects of vacancies or strain.", "VASP's r²SCAN+rVV10 differs by 6% on 23 energies (of 36 meV per formula unit on average).", "In undoped crystals, on 33 energies (of 47 meV per formula unit on average), the differences from the RPA are 6% for r²SCAN+rVV10, 33% for r²SCAN, 13% for PBEsol, 35% for LDA and 50% for HSE06.", "A doped cell's stress-free phases are searched twice, the second time harder. So a lower form may remain.", "Another quasi-random arrangement of the dopants changed 84 energies between phases by 24% on average, and 28 meV per formula unit at most."], "doubts": ["Some of these results are doubtful; see the notes after them."], "energy_over_the_polar_phase_meV_per_formula_unit": {"antipolar orthorhombic (Pbca)": {"r²SCAN": -20.2, "PBEsol": -20.1, "LDA": -22.1, "HSE06": -17.7, "methods_agree_on_the_sign": "yes"}, "tetragonal (P4₂/nmc)": {"methods_agree_on_the_sign": "yes"}, "best-oriented polar": {"r²SCAN+rVV10": 0.0, "r²SCAN": 0.0, "PBEsol": 0.0, "LDA": 0.0, "HSE06": 0.0, "methods_agree_on_the_sign": "too close to tell"}}, "lowest_of_these": {"r²SCAN+rVV10": "antipolar", "r²SCAN": "tetragonal", "PBEsol": "tetragonal", "LDA": "tetragonal", "HSE06": "tetragonal", "note": "In r²SCAN+rVV10 a cell that isn't counted as its phase lies lower still: the monoclinic start's end and the Pbcn start's end."}, "changes": {"from": "Hf0.5Zr0.5O2 with Mg on 3.12% of the cation sites and compensating vacancies on 1.56% of the O sites, as a (111) film at 0% biaxial strain", "the antipolar orthorhombic (Pbca) phase's energy over that of the polar phase in the film's named orientation, in meV per formula unit": {"r²SCAN+rVV10": -11.8, "r²SCAN": -11.6, "PBEsol": -10.4, "LDA": -10.5, "HSE06": -11.1, "methods_agree_on_the_sign": "yes"}, "the tetragonal (P4₂/nmc) phase's energy over that of the polar phase in the film's named orientation, in meV per formula unit": {"r²SCAN+rVV10": -56.9, "r²SCAN": -65.2, "PBEsol": -62.1, "LDA": -49.2, "HSE06": -74.5, "methods_agree_on_the_sign": "yes"}, "the best-oriented polar phase's energy over that of the polar phase in the film's named orientation, in meV per formula unit": {"r²SCAN+rVV10": 0.0, "r²SCAN": 0.0, "PBEsol": 0.0, "LDA": 0.0, "HSE06": 0.0, "methods_agree_on_the_sign": "too close to tell"}, "the polar phase's gap, in eV": {"r²SCAN+rVV10": 0.05, "r²SCAN": 0.05, "PBEsol": 0.05, "LDA": 0.04, "HSE06": 0.06, "methods_agree_on_the_sign": "yes"}, "the polar phase's last filled and first empty levels, in eV": {"HSE06": [0.03, 0.09]}}, "phases": {"polar orthorhombic (Pca2₁)": {"search": "PET-MAD relaxed 17 starts, of which 17 kept this phase, and r²SCAN+rVV10 refined 1.", "r²SCAN+rVV10": {"a_b_c_A": [5.173, 4.999, 5.028], "angles_deg": [87.5, 87.8, 87.8], "volume_per_cation_site_A3": 32.43, "by_element": {"Mg": {"coordination": 5.5, "bond_A": 2.067, "bader_charge_e": 1.76}, "Hf": {"coordination": 6.7, "bond_A": 2.106, "bader_charge_e": 2.72}, "Zr": {"coordination": 6.7, "bond_A": 2.122, "bader_charge_e": 2.68}, "O": {"coordination": 3.4, "bond_A": 2.113, "bader_charge_e": -1.36}}, "mean_anion_shifts_from_fluorite_A": {"tetragonal_along_a": 0.334, "polar_along_c": 0.284, "antipolar_along_c": 0.279}, "mean_stress_in_the_plane_GPa": -12.5, "rms_shift_from_the_pure_phase_A": 0.1}, "r²SCAN": {"a_b_c_A": [5.188, 5.01, 5.044], "angles_deg": [87.5, 87.8, 87.8]}, "PBEsol": {"a_b_c_A": [5.166, 4.994, 5.023], "angles_deg": [87.5, 87.8, 87.8]}, "LDA": {"a_b_c_A": [5.121, 4.957, 4.981], "angles_deg": [87.5, 87.8, 87.7]}, "gap_eV": {"r²SCAN+rVV10": 4.15, "r²SCAN": 4.22, "PBEsol": 3.72, "LDA": 3.69, "HSE06": 5.31}, "lowest_sites_found": [{"what": "anion vacancy", "bonded_sites": ["Hf", "Mg", "Zr"], "nearest_dopant_A": 2.1}]}, "monoclinic (P2₁/c)": {"search": "PET-MAD relaxed 2 starts, of which 0 kept this phase, and r²SCAN+rVV10 refined 1.", "not_found": "In r²SCAN+rVV10 it relaxed to a structure nearer to the tetragonal phase. It ended 0.32 Å rms from the pure tetragonal phase, with 0 atoms over 0.7 Å from its sites, and 37% of the way to the monoclinic phase. That end lies at -37.2 meV per formula unit from the polar phase."}, "antipolar orthorhombic (Pbca)": {"search": "PET-MAD relaxed 20 starts, of which 20 kept this phase, and r²SCAN+rVV10 refined 2.", "r²SCAN+rVV10": {"a_b_c_A": [5.177, 4.968, 5.029], "angles_deg": [87.9, 87.8, 88.0], "volume_per_cation_site_A3": 32.27, "by_element": {"Mg": {"coordination": 5.7, "bond_A": 2.091, "bader_charge_e": 1.76}, "Hf": {"coordination": 6.7, "bond_A": 2.107, "bader_charge_e": 2.72}, "Zr": {"coordination": 6.7, "bond_A": 2.127, "bader_charge_e": 2.68}, "O": {"coordination": 3.4, "bond_A": 2.115, "bader_charge_e": -1.36}}, "mean_stress_in_the_plane_GPa": -11.7}, "r²SCAN": {"a_b_c_A": [5.189, 4.981, 5.044], "angles_deg": [87.8, 87.8, 88.1]}, "PBEsol": {"a_b_c_A": [5.171, 4.963, 5.024], "angles_deg": [87.8, 87.8, 88.0]}, "LDA": {"a_b_c_A": [5.128, 4.925, 4.981], "angles_deg": [87.9, 87.7, 88.0]}, "gap_eV": {"r²SCAN+rVV10": 4.36, "r²SCAN": 4.42, "PBEsol": 3.88, "LDA": 3.86, "HSE06": 5.51}, "last_filled_and_first_empty_levels'_shifts_from_the_polar_phase_eV": {"HSE06": [-0.1, 0.1]}, "lowest_sites_found": [{"what": "anion vacancy", "bonded_sites": ["Hf", "Hf", "Mg"], "nearest_dopant_A": 2.0}]}, "tetragonal (P4₂/nmc)": {"search": "PET-MAD relaxed 19 starts, of which 17 kept this phase, and r²SCAN+rVV10 refined 1.", "r²SCAN+rVV10": {"a_b_c_A": [5.247, 5.104, 5.107], "angles_deg": [85.6, 86.2, 85.9], "volume_per_cation_site_A3": 33.94, "by_element": {"Mg": {"coordination": 4.5, "bond_A": 2.04, "bader_charge_e": 1.76}, "Hf": {"coordination": 6.3, "bond_A": 2.113, "bader_charge_e": 2.72}, "Zr": {"coordination": 6.4, "bond_A": 2.136, "bader_charge_e": 2.68}, "O": {"coordination": 3.3, "bond_A": 2.126, "bader_charge_e": -1.36}}, "mean_stress_in_the_plane_GPa": -0.5, "rms_shift_from_the_pure_phase_A": 0.29, "share_of_Hf_and_Zr_with_eight_bonds_of_those_that_vacancies_allow": 0.15}, "r²SCAN": {"a_b_c_A": [5.276, 5.124, 5.128], "angles_deg": [85.4, 86.0, 85.7]}, "PBEsol": {"a_b_c_A": [5.246, 5.112, 5.116], "angles_deg": [85.3, 86.0, 85.7]}, "LDA": {"a_b_c_A": [5.137, 5.023, 5.029], "angles_deg": [86.3, 87.1, 86.9]}, "gap_eV": {"r²SCAN+rVV10": 4.23, "r²SCAN": 4.23, "PBEsol": 3.71, "LDA": 3.96, "HSE06": 5.37}, "last_filled_and_first_empty_levels'_shifts_from_the_polar_phase_eV": {"HSE06": [-0.05, 0.01]}, "lowest_sites_found": [{"what": "anion vacancy", "bonded_sites": ["Hf", "Hf", "Mg", "Zr"], "nearest_dopant_A": 2.2}]}, "non-polar orthorhombic (Pbcn)": {"search": "PET-MAD relaxed 3 starts, of which 0 kept this phase, and r²SCAN+rVV10 refined 1.", "not_found": "In r²SCAN+rVV10 it relaxed to a structure nearer to the tetragonal phase. It ended 0.32 Å rms from the pure tetragonal phase, with 0 atoms over 0.7 Å from its sites, and 37% of the way to the monoclinic phase. That end lies at -33.1 meV per formula unit from the polar phase."}, "best-oriented polar": {"search": "PET-MAD relaxed 21 starts, of which 21 kept this phase, and r²SCAN+rVV10 refined 2.", "r²SCAN+rVV10": {"a_b_c_A": [5.173, 4.999, 5.028], "angles_deg": [87.5, 87.8, 87.8], "volume_per_cation_site_A3": 32.43, "by_element": {"Mg": {"coordination": 5.5, "bond_A": 2.067, "bader_charge_e": 1.76}, "Hf": {"coordination": 6.7, "bond_A": 2.106, "bader_charge_e": 2.72}, "Zr": {"coordination": 6.7, "bond_A": 2.122, "bader_charge_e": 2.68}, "O": {"coordination": 3.4, "bond_A": 2.113, "bader_charge_e": -1.36}}, "mean_stress_in_the_plane_GPa": -12.5}, "r²SCAN": {"a_b_c_A": [5.188, 5.01, 5.044], "angles_deg": [87.5, 87.8, 87.8]}, "PBEsol": {"a_b_c_A": [5.166, 4.994, 5.023], "angles_deg": [87.5, 87.8, 87.8]}, "LDA": {"a_b_c_A": [5.121, 4.957, 4.981], "angles_deg": [87.5, 87.8, 87.7]}, "gap_eV": {"r²SCAN+rVV10": 4.15, "r²SCAN": 4.22, "PBEsol": 3.72, "LDA": 3.69, "HSE06": 5.31}, "last_filled_and_first_empty_levels'_shifts_from_the_polar_phase_eV": {"HSE06": [0.0, 0.0]}}}, "r²SCAN+rVV10_structure_of_the_polar_phase": {"cell_A": [[10.342, 0.22, 0.208], [0.173, 9.994, 0.208], [0.173, 0.22, 10.053]], "fractional_positions": {"Mg": "0.0294 0.0316 0.0170", "Hf": "0.0162 0.0066 0.4983; 0.9851 0.2385 0.7489; 0.0161 0.5038 0.4969; 0.9857 0.7475 0.2499; 0.2666 0.2384 0.5008; 0.2686 0.7403 0.4994; 0.4839 0.2411 0.2487; 0.4834 0.2388 0.7464; 0.5090 0.5026 0.0031; 0.5142 0.5045 0.5021; 0.4808 0.7411 0.2498; 0.7392 0.0135 0.7491; 0.7715 0.2361 0.9964; 0.7677 0.2384 0.4991; 0.7485 0.7351 0.0107", "Zr": "0.9854 0.2418 0.2467; 0.0107 0.5110 0.0010; 0.9861 0.7351 0.7305; 0.2345 0.0119 0.2517; 0.2287 0.0104 0.7570; 0.2667 0.2413 0.9970; 0.2343 0.5124 0.2483; 0.2352 0.5084 0.7519; 0.2617 0.7478 0.9974; 0.5177 0.0075 0.9994; 0.5164 0.0076 0.4997; 0.4824 0.7423 0.7480; 0.7413 0.0132 0.2449; 0.7359 0.5060 0.2544; 0.7340 0.5061 0.7552; 0.7631 0.7391 0.5004", "O": "0.1355 0.1530 0.1283; 0.1190 0.1502 0.3789; 0.1292 0.1429 0.6243; 0.1254 0.1620 0.8741; 0.0641 0.4188 0.1857; 0.1852 0.4107 0.4309; 0.0662 0.4120 0.6824; 0.1846 0.4199 0.9376; 0.1264 0.6525 0.1229; 0.1194 0.6492 0.3750; 0.1321 0.6415 0.6187; 0.1094 0.6535 0.8725; 0.0673 0.9192 0.2007; 0.1881 0.9141 0.4385; 0.0616 0.9118 0.6845; 0.1623 0.9106 0.9319; 0.3863 0.1068 0.1261; 0.3692 0.1065 0.3757; 0.3817 0.1052 0.6272; 0.3704 0.1030 0.8751; 0.3180 0.3424 0.1790; 0.4364 0.3379 0.4344; 0.3146 0.3386 0.6801; 0.4358 0.3398 0.9268; 0.3805 0.6089 0.1265; 0.3682 0.6042 0.3761; 0.3826 0.6057 0.6265; 0.3630 0.6069 0.8767; 0.3171 0.8421 0.1789; 0.4366 0.8396 0.4309; 0.3114 0.8381 0.6819; 0.4329 0.8439 0.9300; 0.6321 0.1466 0.1222; 0.6212 0.1488 0.3735; 0.6307 0.1459 0.6227; 0.6209 0.1478 0.8736; 0.5650 0.4122 0.1874; 0.6845 0.4114 0.4360; 0.5661 0.4121 0.6868; 0.6839 0.4131 0.9380; 0.6242 0.6404 0.1295; 0.6159 0.6469 0.3782; 0.6309 0.6429 0.6281; 0.6106 0.6451 0.8814; 0.5749 0.9053 0.1780; 0.6867 0.9110 0.4257; 0.5692 0.9126 0.6835; 0.6960 0.9104 0.9283; 0.8850 0.1116 0.1244; 0.8697 0.1040 0.3747; 0.8832 0.1057 0.6236; 0.8721 0.1014 0.8729; 0.8156 0.3410 0.1760; 0.9330 0.3408 0.4308; 0.8127 0.3361 0.6810; 0.9309 0.3494 0.9231; 0.8769 0.6090 0.1271; 0.8682 0.6071 0.3750; 0.8816 0.5994 0.6256; 0.8648 0.6334 0.8777; 0.8259 0.8459 0.1605; 0.9365 0.8368 0.4368; 0.8159 0.8397 0.6816"}}, "notes_on_the_results": {"doubts": ["The cell that is listed as tetragonal is so only on average. It has distorted with the cell's own period, and only 15% of the Hf and Zr that could have eight bonds keep them. An undistorted tetragonal phase would lie higher."]}, "run_times": ["one phase's search with PET-MAD, and its r²SCAN+rVV10 relaxations in our DFT code, 10 runs (95 atoms): 523 to 2,620 s each on 4 vCPUs (AMD EPYC).", "tighter r²SCAN+rVV10 relaxations of the phases in our DFT code, 5 runs (95 atoms): 99 to 193 s each on 8 vCPUs (AMD EPYC, Intel Xeon).", "one phase's r²SCAN+rVV10 relaxations in our DFT code as a clamped film, with starts and steps from PET-MAD, 6 runs (95 atoms): 257 to 742 s each on 8 vCPUs (AMD EPYC, Intel Xeon).", "r²SCAN+rVV10 single points in our DFT code, with a search for lower electronic states and Bader charges (95 atoms): 7,392 s on 8 vCPUs (Intel Xeon).", "the phases, bands and saddle relaxed again in r²SCAN, in our DFT code, with steps from PET-MAD (95 atoms): 7,510 s on 8 vCPUs (Intel Xeon).", "tighter r²SCAN relaxations of the phases in our DFT code (95 atoms): 198 s on 8 vCPUs (AMD EPYC).", "r²SCAN single points in our DFT code, with a search for lower electronic states (95 atoms): 740 s on 8 vCPUs (Intel Xeon).", "the phases, bands and saddle relaxed again in PBEsol, in our DFT code, with steps from PET-MAD (95 atoms): 1,391 s on 8 vCPUs (Intel Xeon).", "tighter PBEsol relaxations of the phases in our DFT code (95 atoms): 180 s on 8 vCPUs (Intel Xeon).", "PBEsol single points in our DFT code, with a search for lower electronic states (95 atoms): 133 s on 8 vCPUs (AMD EPYC).", "the phases, bands and saddle relaxed again in LDA, in our DFT code, with steps from PET-MAD (95 atoms): 2,620 s on 8 vCPUs (Intel Xeon).", "tighter LDA relaxations of the phases in our DFT code (95 atoms): 493 s on 8 vCPUs (Intel Xeon).", "LDA single points in our DFT code, with a search for lower electronic states (95 atoms): 142 s on 8 vCPUs (AMD EPYC).", "HSE06 single points in our DFT code, with a search for lower electronic states (95 atoms): 2,679 s on 16 vCPUs (AMD EPYC).", "HSE06 single points in our DFT code, with a search for lower electronic states, 2 runs (95 atoms): 14 s each on one H100."]}